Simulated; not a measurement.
{"formula": "IrP2O7", "space_group": "P-1", "property": "band gap and magnetic moments under pressure", "method": {"name": "r²SCAN, from cells of slightly less and more volume with the shape and atoms relaxed, at 0 K", "program": "The DFT code (and the DFT code for the ground state's spin–orbit coupling)", "known_error": "In our tests of r²SCAN on nine mostly stiff crystals without moments, the gap's dE/d ln V was on average 1.0 eV from the measured one and its dE/dP 7 meV per GPa, though a soft crystal's error per GPa can be many times that, and those tests say nothing of a magnet's slopes."}, "notes": ["The slopes leave out spin–orbit coupling, which can change them.", "The remaining notes are on the crystal's structure and ground state.", "The magnetic orders were compared without spin–orbit coupling, which is strong on Ir, and can change which is lowest.", "r²SCAN can choose the wrong magnetic order, or give one to a crystal that really has none."], "caution": "The crystal's structure or ground state is in some doubt; see the notes after the results.", "structure": {"cell": {"a": 4.772, "b": 6.853, "c": 8.067, "alpha": 91.36, "beta": 92.03, "gamma": 106.79}, "sites": [["Ir", "1a", 0, 0, 0], ["Ir", "1h", 0.5, 0.5, 0.5], ["P", "2i", 0.0327, 0.6398, 0.2632], ["P", "2i", 0.3871, 0.7545, 0.8085], ["O", "2i", 0.1389, 0.827, 0.1631], ["O", "2i", 0.1263, 0.327, 0.5817], ["O", "2i", 0.1866, 0.5327, 0.8535], ["O", "2i", 0.2086, 0.9063, 0.822], ["O", "2i", 0.2956, 0.561, 0.3021], ["O", "2i", 0.3621, 0.2166, 0.0613], ["O", "2i", 0.4686, 0.7489, 0.6286]], "relaxed_in": "r²SCAN", "starting_structure": "a guess, made by putting other elements into another crystal's structure, and relaxing or resizing it with learned potentials"}, "values": {"gap_slope_with_pressure_meV_per_GPa": -27.4, "gap_slope_with_log_volume_eV": 1.57, "least_direct_gap_slope_with_log_volume_eV": 1.31, "log_moment_slope_with_log_volume": -0.29, "hydrostatic_bulk_modulus_GPa": 57.5}, "ground_state": {"method": "r²SCAN", "program": "The DFT code, and the DFT code for spin–orbit coupling, in r²SCAN's locally collinear form", "energy_above_hull_meV_per_atom": 0, "band_gap_eV": 0.51, "band_gap_with_spin_orbit_eV": 0.5, "magnetic_order": "antiferromagnetic"}, "notes_on_the_results": {"notes": ["With 2% less and more volume (steps of 0.02 in ln V), and the shape and atoms relaxed, in the same magnetic order, the pressure changes by +1.15 and −1.14 GPa, which is a bulk modulus of 57.5 GPa. Each 1% of volume changes a by 0.26%, b by 0.21% and c by 0.31%, and the angles too.", "The r²SCAN gap changes by −35 meV when squeezed and by +28 meV when stretched, so dE/d ln V is 1.57 eV and dE/dP is −27.4 meV per GPa.", "The least direct gap changes by −29 meV when squeezed and by +24 meV when stretched, so its dE/d ln V is 1.31 eV and its dE/dP is −22.9 meV per GPa.", "The integral of the spin density's size, which is 0.10 μB per atom, changes by +0.55% when squeezed and by −0.59% when stretched, so d ln m/d ln V is −0.29.", "The remaining notes are on the crystal's structure and ground state.", "Without a U, the gap in r²SCAN of a compound with moments on an open d shell can be several times too narrow.", "Spin–orbit coupling takes the ground state's largest spin moment from 0.44 to 0.24 μB.", "The two runs' gaps are 0.52 eV with the coupling and 0.53 eV without it, and the gap that is given adds that change to the ground state's own. With the coupling, single spins ended up to 76° from their starting order and axis, so its changes include that.", "With spin–orbit coupling, Ir's spin density can point many ways within each atom, and r²SCAN has no unique form for that. The run with it takes the locally collinear form, which follows the spin's direction at each point. The gap and Ir's spin can depend strongly on that choice, and on the code. The projected form, which is the DFT code's default and takes only the spin along one axis, tends to give narrower gaps, and the multicollinear form wider ones. None is known to be the most accurate."]}, "run_times": {"this_property": ["r²SCAN relaxation in a fixed cell, 11 runs (40 atoms, 90 k-points, spin-polarised): from 58 s (2 steps) to 2.9 min (6 steps) on 16 vCPUs (AMD EPYC), summing to 21 min.", "r²SCAN single point with band energies, 3 runs (40 atoms, 90 k-points, bands at 84 k-points, spin-polarised): 64 s to 1.8 min each on 16 vCPUs (AMD EPYC), summing to 4.0 min.", "Together these used 6.7 vCPU-hours."]}}